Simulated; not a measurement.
{"formula": "Rh5Ir2Zn", "space_group": "I4/mmm", "property": "Mössbauer parameters", "of": {"nucleus": "193Ir"}, "method": {"name": "r²SCAN", "program": "dft", "known_error": "These runs use's own PAW data, which differ from the ground state's."}, "notes": ["Spin–orbit coupling is left out, which can move the gradients at and beside Ir. In our tests it moved some heavy elements' by next to nothing, and Bi's in Bi₂Se₃ by over half."], "caution": "Some of these results are doubtful; see the notes after them.", "structure": {"cell": {"a": 3.814, "c": 15.227}, "sites": [["Rh", "2a", 0, 0, 0], ["Rh", "8g", 0, 0.5, 0.1267], ["Ir", "4e", 0, 0, 0.2512], ["Zn", "2b", 0, 0, 0.5]], "relaxed_in": "r²SCAN", "starting_structure": "a calculated one from the Alexandria database"}, "values": {"sites": {"Ir": {"isomer_shift_mm_per_s": 0.6, "quadrupole_splitting_mm_per_s": 0.02}}}, "ground_state": {"method": "r²SCAN", "program": "dft", "energy_above_hull_meV_per_atom": 46, "magnetic_order": "none"}, "notes_on_the_results": {"notes": ["The parameters are for atoms at rest. Velocities are for the γ ray of 73 keV. The splitting has the sign of eQVzz, for the ground level's tabulated quadrupole moment Q of +751 mb (Stone, IAEA, INDC(NDS)-0833, 2021).", "At Ir, a coarser mesh of k-points changes the quadrupole splitting by 0.02 mm/s.", "So its gradient, in 10²¹ V/m², isn't given as a value: Vzz = +0.138 along c and η = 0.", "By Löwdin's projections in the DFT code, Ir's d orbitals hold 7.82 electrons, and dxy + dx²−y² − (dxz + dyz)/2 − dz² is −0.03, with z along the axis of Vzz. These counts move charge from anions to cations, so they compare only between sites with like neighbours, and to about 0.03 electron. A positive imbalance makes Vzz more positive, but uneven p orbitals, which aren't counted, often outweigh it.", "The isomer shift is against Ir metal, from the density at the nucleus by a straight line that is fitted to the measured shifts of 7 sites. So few sites make the known error itself unsure, and five of them are complex ions, which we calculated in salts of our own choice."]}, "run_times": {"this_property": ["r²SCAN single point with electric field gradients (8 atoms, 3,888 k-points): 2.6 min on 4 vCPUs (Intel Xeon).", "r²SCAN single point with electric field gradients on a coarser k-mesh as a check (8 atoms, 1,728 k-points): 1.8 min on 4 vCPUs (Intel Xeon).", "r²SCAN single point (8 atoms, 800 k-points): 19 s on 4 vCPUs (AMD EPYC).", "Together these used 19 vCPU-minutes."]}}